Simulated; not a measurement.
{"formula": "CsGdMgS3", "space_group": "Cmcm", "property": "band gap", "method": {"name": "HSE06, without phonons or spin–orbit coupling", "program": "dft", "known_error": "In our tests on 150 semiconductors to which it gave 1 to 4 eV, HSE06 missed the measured gap by 0.3 eV on average, and was up to about 1 eV too narrow in ionic ones."}, "notes": ["Whether the gap is direct is judged in the zone of the magnetic cell, which is twice as large as the crystal's primitive cell and folds its bands.", "HSE06 with spin–orbit coupling isn't set up here for magnets.", "The remaining notes are on the crystal's structure and ground state.", "r²SCAN+rVV10 can choose the wrong magnetic order, or give one to a crystal that really has none."], "values": {"band_gap_eV": 3.84, "gap_type": "indirect", "least_direct_gap_eV": 3.9, "band_gap_with_spin_orbit_eV": null}, "structure": {"cell": {"a": 4.123, "b": 15.237, "c": 10.847}, "sites": [["Cs", "4c", 0, 0.2632, 0.25], ["Gd", "4a", 0, 0, 0], ["Mg", "4c", 0, 0.5415, 0.25], ["S", "4c", 0, 0.9519, 0.25], ["S", "8f", 0, 0.3838, 0.5557]], "relaxed_in": "r²SCAN+rVV10", "starting_structure": "a calculated one from the Open Quantum Materials Database"}, "ground_state": {"method": "r²SCAN+rVV10", "program": "dft", "energy_above_hull_meV_per_atom": 42, "band_gap_eV": 3.2, "magnetic_order": "antiferromagnetic"}, "run_times": {"this_property": ["HSE06 single point with band energies (24 atoms, 8 k-points, bands at 5 k-points, spin-polarised): 51 s on 32 vCPUs (Intel Xeon)."]}}